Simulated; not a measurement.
{"material": "Ca₀.₅Pb₀.₅Hf₀.₂₅Ti₀.₇₅O₃/BiGa₀.₇₅Sc₀.₂₅O₃ on BaTiO₃(001)", "family": "junctions of perovskite oxides", "design": {"substrate": "BaTiO3", "face": "001", "first": "Ca0.5Pb0.5Hf0.25Ti0.75O3", "second": "BiGa0.75Sc0.25O3"}, "junction": "Ca₀.₅Pb₀.₅Hf₀.₂₅Ti₀.₇₅O₃/BiGa₀.₇₅Sc₀.₂₅O₃ on BaTiO₃(001)", "structure": "perovskite", "substrate": "BaTiO₃", "face": "(001)", "method": {"program": "dft", "version": "0.2.0 for most permittivities and relaxations of superlattices", "settings": "PAW at 520 eV. Each layer is relaxed in r²SCAN as a strained bulk crystal. Its band edges are those of a dielectric-dependent hybrid, which is PBE0 with its share of exact exchange set once to the inverse of the layer's electronic permittivity in r²SCAN. r²SCAN adds the shifts from a finer k-mesh and from spin–orbit coupling. The potentials at the atoms of an r²SCAN superlattice line up the two layers, whose middles are held while the interfaces relax, and the barriers are the mean of its two interfaces'."}, "check_against_measurements": {"summary": "The barrier for holes was compared with five measured junctions (Schafranek et al., 2011; Treske et al., 2015; Baniecki et al., 2017; Kim et al., 2019; Hoffmann et al., 2026), which are too few for a verdict. Two of the five are photoemission values that their authors think 0.3 and 0.4 eV too small, and two more junctions were left out since laboratories disagree. Its mean error was 0.58 eV in a value, more than the measured values' mean size of 0.34 eV, and 0.43 eV in a change between two junctions, which beats predicting no change (0.73 eV) only through one of the five. Two barriers calculated as 1.1 eV were measured as 0.16 and 0.30 eV, and one calculated as −0.54 eV as 0.15 eV. HSE06, which hadn't been chosen beforehand, did better on the same five, with 0.37 eV in a value and 0.16 eV in a change. The barrier for electrons did worse than predicting no change, with a mean error of 1.2 eV on six junctions, whose values were derived from valence offsets and gaps, or from tunnelling fits that their authors call underestimates (Kim et al., 2017 and 2019; Cho et al., 2021). Alloys and the gaps are unchecked.", "properties": {"barrier for holes": {"bar": "missed, with too few cases, an error in a change of 0.43 eV, against a bar of 0.35 and 0.73 for predicting no change, and an error in a value of 0.58 eV, against a bar of 0.17", "least_change_taken_as_resolved": "0.75 eV"}}, "failed": {"barrier for electrons": "an error in a change of 0.83 eV, against a bar of 0.13 and 0.27 for predicting no change"}}, "warnings": "An alloy is one small ordered cell, the interfaces are undoped, and the atoms don't vibrate. Whether a layer could be grown, or would relax its strain, separate or take another structure, is untested. Each bulk layer keeps a centre of inversion, so a ferroelectric is calculated unpolarised. The superlattice's free planes can polarise. In five junctions with a titanate, barring their moves in the plane changed the r²SCAN line-up by up to 0.05 eV. Relaxed in the DFT code's r²SCAN, eleven alloys' lattice constants lay from 0.1% below to 0.8% above the interpolated ones, so an alloy's strains can be out by that much. Two B cations in equal amounts are in rock-salt order, whose gap may be far from a random alloy's. The layers share an AO plane at one interface and a BO₂ plane at the other, and the barriers are the mean of the two. Those planes leave no charge even where the cations' valences differ, so any electron gas is left out.", "definitions": "The barrier for electrons is the second layer's conduction edge less the first's, and that for holes is the first's valence edge less the second's. Of the four methods, the last is the result, and the only one that the check against measurements speaks of. The substrate only sets the lattice in the plane. Strain is positive under tension, against a lattice that in an alloy is interpolated linearly between calculated ones.", "barriers_from_the_first_layer_into_the_second_eV": {"r²SCAN": {"electrons": 1.221, "holes": 0.19}, "HSE06": {"electrons": 0.894, "holes": 0.322}, "dielectric-dependent hybrid": {"electrons": 0.96, "holes": 0.271}, "that hybrid with spin–orbit coupling": {"electrons": 0.397, "holes": 0.312}}, "calculated_alignment": "straddling (type I)", "layers": [{"material": "Ca₀.₅Pb₀.₅Hf₀.₂₅Ti₀.₇₅O₃", "is_an_ordered_model_of_an_alloy": true, "strains_along_the_cell_vectors_in_the_plane_percent": [1.89, 1.89], "principal_strains_in_the_plane_percent": [1.89, 1.89], "strain_along_the_growth_percent": -1.24, "mean_bonds_A": {"Hf–O": 2.076, "Ti–O": 1.987}, "mean_B_O_B_angles_degrees": {"in the plane": 161.0, "across the plane": 156.8}, "electronic_permittivity_r2scan": 6.1, "share_of_exact_exchange": 0.164, "orbitals_of_the_edges_r2scan": {"valence": {"O 2p": 0.735, "Pb 6s": 0.255, "Pb 6p": 0.007}, "conduction": {"O 2p": 0.015, "Ti 3d": 0.982}}, "gap_eV": {"r²SCAN": 1.551, "HSE06": 2.381, "dielectric-dependent hybrid": 2.441, "that hybrid with spin–orbit coupling": 2.417}, "structure_before_relaxing_A": {"symbols": ["O", "O", "O", "O", "O", "O", "O", "O", "O", "O", "O", "O", "Hf", "Ti", "Ti", "Ti", "Ca", "Pb", "Ca", "Pb"], "cell": [[5.649, 0.0, 0.0], [0.0, 5.649, 0.0], [0.0, 0.0, 7.752237]], "positions": [[1.271025, 1.553475, -0.193816], [4.095525, 1.271025, 0.193816], [1.553475, 4.377975, -0.193816], [4.377975, 4.095525, 0.193816], [0.282436, 0.0, 1.938059], [2.542064, 2.8245, 1.938059], [1.271025, 1.553475, 4.069934], [4.095525, 1.271025, 3.682303], [1.553475, 4.377975, 4.069934], [4.377975, 4.095525, 3.682303], [-0.282436, 0.0, 5.814178], [3.106936, 2.8245, 5.814178], [0.0, 0.0, 0.0], [2.8245, 2.8245, 0.0], [0.0, 0.0, 3.876119], [2.8245, 2.8245, 3.876119], [2.8245, 0.0, 1.938059], [0.0, 2.8245, 1.938059], [2.8245, 0.0, 5.814178], [0.0, 2.8245, 5.814178]]}, "structure_after_relaxing_A": {"symbols": ["O", "O", "O", "O", "O", "O", "O", "O", "O", "O", "O", "O", "Hf", "Ti", "Ti", "Ti", "Ca", "Pb", "Ca", "Pb"], "cell": [[5.649, 0.0, 0.0], [0.0, 5.649, 0.0], [0.01468, -0.018669, 7.742508]], "positions": [[1.35314, 1.549135, 7.480011], [4.014536, 1.26622, 0.327698], [1.649145, 4.364111, 7.41481], [4.31054, 4.081196, 0.262497], [0.44987, -0.042198, 2.006216], [2.509237, 2.959934, 1.955113], [1.364076, 1.459276, 4.113976], [4.123689, 1.286853, 3.558703], [1.539991, 4.343478, 4.183805], [4.299605, 4.171055, 3.628532], [5.21381, 0.023529, 5.736292], [3.154443, 2.670397, 5.787395], [0.0, -0.0, 0.0], [2.8245, 2.8245, -0.0], [0.00734, -0.009334, 3.871254], [2.83184, 2.815166, 3.871254], [2.848443, -0.179078, 1.991075], [-0.086029, 2.752455, 1.985886], [2.815238, 0.16041, 5.751433], [0.100709, 2.877876, 5.756622]]}}, {"material": "BiGa₀.₇₅Sc₀.₂₅O₃", "is_an_ordered_model_of_an_alloy": true, "strains_along_the_cell_vectors_in_the_plane_percent": [2.0, 2.0], "principal_strains_in_the_plane_percent": [2.0, 2.0], "strain_along_the_growth_percent": -1.72, "mean_bonds_A": {"Ga–O": 2.02, "Sc–O": 2.112}, "mean_B_O_B_angles_degrees": {"in the plane": 150.6, "across the plane": 148.7}, "electronic_permittivity_r2scan": 6.16, "share_of_exact_exchange": 0.162, "orbitals_of_the_edges_r2scan": {"valence": {"O 2s": 0.005, "O 2p": 0.832, "Bi 6s": 0.146, "Bi 6p": 0.007}, "conduction": {"O 2s": 0.125, "O 2p": 0.176, "Sc 3d": 0.057, "Bi 6p": 0.63}}, "gap_eV": {"r²SCAN": 2.963, "HSE06": 3.596, "dielectric-dependent hybrid": 3.672, "that hybrid with spin–orbit coupling": 3.126}, "structure_before_relaxing_A": {"symbols": ["O", "O", "O", "O", "O", "O", "O", "O", "O", "O", "O", "O", "Ga", "Ga", "Ga", "Sc", "Bi", "Bi", "Bi", "Bi"], "cell": [[5.649, 0.0, 0.0], [0.0, 5.649, 0.0], [0.0, 0.0, 7.739297]], "positions": [[1.271025, 1.553475, -0.19348], [4.095525, 1.271025, 0.19348], [1.553475, 4.377975, -0.19348], [4.377975, 4.095525, 0.19348], [0.282453, 0.0, 1.934824], [2.542047, 2.8245, 1.934824], [1.271025, 1.553475, 4.063129], [4.095525, 1.271025, 3.676168], [1.553475, 4.377975, 4.063129], [4.377975, 4.095525, 3.676168], [-0.282453, 0.0, 5.804473], [3.106953, 2.8245, 5.804473], [0.0, 0.0, 0.0], [2.8245, 2.8245, 0.0], [0.0, 0.0, 3.869648], [2.8245, 2.8245, 3.869648], [2.8245, 0.0, 1.934824], [0.0, 2.8245, 1.934824], [2.8245, 0.0, 5.804473], [0.0, 2.8245, 5.804473]]}, "structure_after_relaxing_A": {"symbols": ["O", "O", "O", "O", "O", "O", "O", "O", "O", "O", "O", "O", "Ga", "Ga", "Ga", "Sc", "Bi", "Bi", "Bi", "Bi"], "cell": [[5.649, 0.0, 0.0], [0.0, 5.649, 0.0], [0.051809, -0.03723, 7.697395]], "positions": [[1.265688, 1.544049, 7.264396], [3.943341, 1.137062, 0.316464], [1.757467, 4.474708, 7.380932], [4.43512, 4.067721, 0.432999], [0.531828, 0.17387, 1.888], [2.320007, 2.922496, 1.85238], [1.052743, 1.682797, 4.102039], [4.071222, 1.110296, 3.427871], [1.629586, 4.501473, 4.269525], [4.648066, 3.928972, 3.595356], [5.16898, -0.211101, 5.809396], [3.380801, 2.689273, 5.845016], [0.0, -0.0, 0.0], [2.8245, 2.8245, 0.0], [0.025904, -0.018615, 3.848698], [2.850404, 2.805885, 3.848698], [2.932357, -0.233108, 1.806502], [0.032749, 2.499088, 1.99202], [2.768451, 0.195878, 5.890893], [0.01906, 3.112682, 5.705375]]}}], "superlattice": {"thicknesses_A": {"BiGa₀.₇₅Sc₀.₂₅O₃": 21.2, "Ca₀.₅Pb₀.₅Hf₀.₂₅Ti₀.₇₅O₃": 25.2}, "atoms_held": [1, 3, 6, 8, 11, 14, 17, 20, 23, 26, 29, 31, 34, 36, 39, 42, 45, 48, 51, 53, 56, 59, 63, 66, 70, 73, 76, 79, 82, 85, 89, 92, 95, 98, 102, 105, 108, 111, 115, 118], "structure_before_relaxing_A": {"symbols": ["O", "O", "O", "O", "O", "O", "O", "O", "O", "O", "O", "O", "O", "O", "O", "O", "O", "O", "O", "O", "O", "O", "O", "O", "O", "O", "O", "O", "O", "O", "O", "O", "O", "Ga", "Ga", "Ga", "Ga", "Ga", "Ga", "Ga", "Ga", "Sc", "Sc", "Sc", "Bi", "Bi", "Bi", "Bi", "Bi", "Bi", "Bi", "Bi", "Bi", "Bi", "Bi", "O", "O", "O", "O", "O", "O", "O", "O", "O", "O", "O", "O", "O", "O", "O", "O", "O", "O", "O", "O", "O", "O", "O", "O", "O", "O", "O", "O", "O", "O", "O", "O", "O", "O", "O", "O", "O", "O", "O", "Hf", "Hf", "Hf", "Ti", "Ti", "Ti", "Ti", "Ti", "Ti", "Ti", "Ti", "Ti", "Ti", "Ca", "Ca", "Ca", "Pb", "Pb", "Pb", "Ca", "Ca", "Ca", "Ca", "Pb", "Pb", "Pb"], "cell": [[5.649, 0.0, 0.0], [0.0, 5.649, 0.0], [0.190185, -0.163057, 46.330987]], "positions": [[1.404064, 1.418222, 45.897988], [1.265688, 1.544049, 7.264396], [1.317497, 1.506819, 14.961791], [3.99515, 1.099832, 8.013859], [4.046959, 1.062602, 15.711254], [1.895843, 4.348881, 46.014524], [1.757467, 4.474708, 7.380932], [1.809276, 4.437478, 15.078327], [4.486929, 4.030491, 8.130394], [4.538738, 3.993261, 15.827789], [0.531828, 0.17387, 1.888], [0.583637, 0.13664, 9.585395], [0.635446, 0.09941, 17.28279], [2.320007, 2.922496, 1.85238], [2.371816, 2.885266, 9.549775], [2.423625, 2.848036, 17.24717], [1.052743, 1.682797, 4.102039], [1.104552, 1.645567, 11.799434], [1.156361, 1.608337, 19.496829], [4.071222, 1.110296, 3.427871], [4.123031, 1.073066, 11.125266], [4.17484, 1.035836, 18.822661], [1.629586, 4.501473, 4.269525], [1.681395, 4.464243, 11.96692], [1.733204, 4.427013, 19.664315], [4.648066, 3.928972, 3.595356], [4.699875, 3.891742, 11.292751], [4.751684, 3.854512, 18.990146], [5.16898, 5.437899, 5.809396], [5.220789, 5.400669, 13.506791], [3.380801, 2.689273, 5.845016], [3.43261, 2.652043, 13.542411], [3.484419, 2.614813, 21.239806], [0.0, 0.0, -0.0], [0.051809, 5.61177, 7.697395], [0.103618, 5.57454, 15.39479], [2.876309, 2.78727, 7.697395], [2.928118, 2.75004, 15.39479], [0.025904, 5.630385, 3.848698], [0.077713, 5.593155, 11.546093], [0.129522, 5.555925, 19.243488], [2.850404, 2.805885, 3.848698], [2.902213, 2.768655, 11.546093], [2.954022, 2.731425, 19.243488], [2.932357, 5.415892, 1.806502], [2.984166, 5.378662, 9.503897], [3.035975, 5.341432, 17.201292], [0.032749, 2.499088, 1.99202], [0.084558, 2.461858, 9.689415], [0.136367, 2.424628, 17.38681], [2.768451, 0.195878, 5.890893], [2.82026, 0.158648, 13.588288], [5.66806, 3.112682, 5.705375], [0.070869, 3.075452, 13.40277], [0.122678, 3.038222, 21.100165], [1.484605, 1.460754, 22.840966], [1.499285, 1.442085, 30.583474], [1.513965, 1.423416, 38.325982], [4.160681, 1.15917, 23.431161], [4.175361, 1.140501, 31.173669], [4.190041, 1.121832, 38.916177], [4.014536, 1.26622, 0.327698], [1.78061, 4.27573, 22.775765], [1.79529, 4.257061, 30.518273], [1.80997, 4.238392, 38.260781], [4.456685, 3.974146, 23.36596], [4.471365, 3.955477, 31.108468], [4.486045, 3.936808, 38.850976], [4.31054, 4.081196, 0.262497], [0.596015, 5.499752, 25.109679], [0.610695, 5.481083, 32.852187], [0.625375, 5.462414, 40.594695], [2.655382, 2.852884, 25.058576], [2.670062, 2.834215, 32.801084], [2.684742, 2.815546, 40.543592], [1.510221, 1.352226, 27.217439], [1.524901, 1.333557, 34.959947], [1.539581, 1.314888, 42.702455], [4.269834, 1.179803, 26.662166], [4.284514, 1.161134, 34.404674], [4.299194, 1.142465, 42.147182], [1.686136, 4.236428, 27.287268], [1.700816, 4.217759, 35.029776], [1.715496, 4.19909, 42.772284], [4.44575, 4.064005, 26.731995], [4.46043, 4.045336, 34.474503], [4.47511, 4.026667, 42.217011], [5.345275, -0.064852, 21.097247], [5.359955, -0.083521, 28.839755], [5.374635, -0.10219, 36.582263], [5.389315, -0.120859, 44.324771], [3.300588, 2.563347, 28.890858], [3.315268, 2.544678, 36.633366], [3.329948, 2.526009, 44.375874], [0.146145, 5.54195, 23.103463], [0.160825, 5.523281, 30.845971], [0.175505, 5.504612, 38.588479], [2.970645, 2.71745, 23.103463], [2.985325, 2.698781, 30.845971], [3.000005, 2.680112, 38.588479], [2.8245, 2.8245, 0.0], [0.153485, 5.532616, 26.974717], [0.168165, 5.513947, 34.717225], [0.182845, 5.495278, 42.459733], [2.977985, 2.708116, 26.974717], [2.992665, 2.689447, 34.717225], [3.007345, 2.670778, 42.459733], [2.994588, 5.362872, 25.094538], [3.009268, 5.344203, 32.837046], [3.023948, 5.325534, 40.579554], [5.709116, 2.645405, 25.089349], [5.723796, 2.626736, 32.831857], [5.738476, 2.608067, 40.574365], [2.946703, 0.072029, 21.112388], [2.961383, 0.05336, 28.854896], [2.976063, 0.034691, 36.597404], [2.990743, 0.016022, 44.339912], [0.246854, 2.770826, 28.860085], [0.261534, 2.752157, 36.602593], [0.276214, 2.733488, 44.345101]]}, "structure_after_relaxing_A": {"symbols": ["O", "O", "O", "O", "O", "O", "O", "O", "O", "O", "O", "O", "O", "O", "O", "O", "O", "O", "O", "O", "O", "O", "O", "O", "O", "O", "O", "O", "O", "O", "O", "O", "O", "Ga", "Ga", "Ga", "Ga", "Ga", "Ga", "Ga", "Ga", "Sc", "Sc", "Sc", "Bi", "Bi", "Bi", "Bi", "Bi", "Bi", "Bi", "Bi", "Bi", "Bi", "Bi", "O", "O", "O", "O", "O", "O", "O", "O", "O", "O", "O", "O", "O", "O", "O", "O", "O", "O", "O", "O", "O", "O", "O", "O", "O", "O", "O", "O", "O", "O", "O", "O", "O", "O", "O", "O", "O", "O", "O", "Hf", "Hf", "Hf", "Ti", "Ti", "Ti", "Ti", "Ti", "Ti", "Ti", "Ti", "Ti", "Ti", "Ca", "Ca", "Ca", "Pb", "Pb", "Pb", "Ca", "Ca", "Ca", "Ca", "Pb", "Pb", "Pb"], "cell": [[5.649, 0.0, 0.0], [0.0, 5.649, 0.0], [0.190185, -0.163057, 46.330987]], "positions": [[1.5899, 1.413563, 46.100317], [1.265688, 1.544049, 7.264396], [1.304743, 1.513449, 14.975372], [3.99515, 1.099832, 8.013859], [4.042448, 1.054946, 15.706979], [1.84404, 4.375408, 46.071133], [1.757467, 4.474708, 7.380932], [1.800344, 4.427986, 15.062029], [4.486929, 4.030491, 8.130394], [4.548275, 3.99206, 15.823275], [0.429594, 0.134291, 1.856418], [0.583637, 0.13664, 9.585395], [0.63815, 0.100112, 17.279548], [2.490491, 3.095491, 1.832495], [2.371816, 2.885266, 9.549775], [2.431953, 2.836575, 17.240646], [1.092648, 1.674328, 4.024427], [1.104552, 1.645567, 11.799434], [1.19102, 1.590526, 19.476839], [4.172622, 1.234303, 3.415389], [4.123031, 1.073066, 11.125266], [4.146158, 0.997666, 18.826253], [1.62627, 4.531815, 4.253023], [1.681395, 4.464243, 11.96692], [1.706747, 4.382306, 19.707702], [4.65388, 3.941576, 3.659215], [4.699875, 3.891742, 11.292751], [4.765777, 3.836019, 18.971438], [5.179695, 5.429416, 5.816115], [5.220789, 5.400669, 13.506791], [3.362112, 2.720712, 5.850027], [3.43261, 2.652043, 13.542411], [3.40093, 2.530445, 21.247362], [0.012036, -0.094639, -0.080538], [0.051809, 5.61177, 7.697395], [0.111337, 5.56848, 15.388447], [2.876309, 2.78727, 7.697395], [2.940113, 2.760287, 15.39285], [-0.000246, 5.61871, 3.840715], [0.077713, 5.593155, 11.546093], [0.134451, 5.576078, 19.228752], [2.833472, 2.841068, 3.850354], [2.902213, 2.768655, 11.546093], [2.996573, 2.714735, 19.250571], [2.72584, 5.308243, 1.569204], [2.984166, 5.378662, 9.503897], [3.06482, 5.359042, 17.21474], [-0.082867, 2.383253, 2.066713], [0.084558, 2.461858, 9.689415], [0.190376, 2.427723, 17.346767], [2.715491, 0.197615, 5.892781], [2.82026, 0.158648, 13.588288], [5.605677, 3.143267, 5.676031], [0.070869, 3.075452, 13.40277], [0.253778, 3.11045, 20.98941], [1.431063, 1.473086, 22.789904], [1.499285, 1.442085, 30.583474], [1.485325, 1.456614, 38.331437], [4.079354, 1.11999, 23.470076], [4.175361, 1.140501, 31.173669], [4.169263, 1.117115, 38.9053], [4.166412, 1.42053, 0.220757], [1.693885, 4.237237, 22.740739], [1.79529, 4.257061, 30.518273], [1.82275, 4.266723, 38.27177], [4.402718, 3.991625, 23.402932], [4.471365, 3.955477, 31.108468], [4.48934, 3.932671, 38.840293], [4.262348, 4.267791, 0.165135], [0.585532, 5.378289, 25.108647], [0.610695, 5.481083, 32.852187], [0.603435, 5.569116, 40.595428], [2.631398, 2.836276, 25.080342], [2.670062, 2.834215, 32.801084], [2.685949, 2.839394, 40.529696], [1.484028, 1.317594, 27.208478], [1.524901, 1.333557, 34.959947], [1.523902, 1.391056, 42.661449], [4.279004, 1.110082, 26.681755], [4.284514, 1.161134, 34.404674], [4.239739, 1.181313, 42.172718], [1.757969, 4.211513, 27.318106], [1.700816, 4.217759, 35.029776], [1.7058, 4.255719, 42.691808], [4.456101, 4.00095, 26.744374], [4.46043, 4.045336, 34.474503], [4.482429, 4.1021, 42.26248], [5.251004, -0.240123, 21.12381], [5.359544, -0.15765, 28.841029], [5.374635, -0.10219, 36.582263], [5.490462, 0.029887, 44.36286], [3.315355, 2.528977, 28.905401], [3.315268, 2.544678, 36.633366], [3.268962, 2.73225, 44.344744], [0.092097, 5.644936, 23.115428], [0.160825, 5.523281, 30.845971], [0.18277, 5.477003, 38.589064], [2.971346, 2.748208, 23.108361], [2.985325, 2.698781, 30.845971], [3.020507, 2.659234, 38.572557], [2.847633, 2.715696, -0.116015], [0.106452, 5.693523, 26.972858], [0.168165, 5.513947, 34.717225], [0.241915, 5.325307, 42.491646], [2.963487, 2.841315, 26.990887], [2.992665, 2.689447, 34.717225], [2.994377, 2.509012, 42.404131], [2.960341, 5.435335, 25.138083], [3.009268, 5.344203, 32.837046], [3.028699, 5.243207, 40.560654], [5.744506, 2.821763, 25.06795], [5.723796, 2.626736, 32.831857], [5.786771, 2.490107, 40.581133], [2.915203, 0.132266, 21.235684], [2.951319, 0.117077, 28.877175], [2.976063, 0.034691, 36.597404], [3.157524, -0.421995, 44.287723], [0.216666, 2.857111, 28.870719], [0.261534, 2.752157, 36.602593], [0.234785, 2.458451, 44.417676]]}}, "run_times": ["r²SCAN relaxation of a strained layer in the DFT code, 4 runs (20 atoms): 59 to 119 s each on 16 vCPUs (Intel Xeon).", "r²SCAN bands and permittivity of a strained layer in the DFT code, 2 runs (20 atoms): 129 to 150 s each on 16 vCPUs (Intel Xeon).", "r²SCAN, HSE06, dielectric-dependent hybrid and spin–orbit levels of a strained layer in the DFT code, 2 runs (20 atoms): 211 to 219 s each on 16 vCPUs (Intel Xeon).", "r²SCAN relaxation of the superlattice (120 atoms): 282 s on 16 vCPUs (AMD EPYC)."]}